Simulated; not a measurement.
{"film": "amorphous In–Ga–Zn oxide (In:Ga:Zn = 10:1:1)", "defect": "one H in an oxygen vacancy", "method": "Plane-wave PAW DFT in VASP 6.6.1, with the potentials In_d, Ga_d_GW, Zn, O and H, at 450 eV, in a periodic amorphous cell of about 72 metal atoms, made self-consistent at the one k-point (¼, ¼, ¼). Each run begins with a rough one in PBEsol, which in a charged cell gives a BRMIX warning, as it starts from neutral atoms. Every run is a single point at a structure that r²SCAN relaxed in our DFT code, in a cell that a learned potential had quenched. A defect's structure is a minimum from a search about one site. It needn't be the lowest there, nor its charge the stable one. The cell has one defect for about 100 O, and a uniform background cancels any charge. Its O are matched to the perfect film's by the least movement, which also names any vacant site, and a distance from the defect is from the nearest of that site and its H. r²SCAN and LAK are meta-GGAs, and HSE06 is a screened hybrid. A quadrupole coupling, as NMR sees it, is C_Q = eQV_zz/h, where V_zz is the largest principal value in size of the electric field gradient at the nucleus, with the atoms at rest and no spin. η is that tensor's asymmetry, from 0 to 1, and near 1 the sign of C_Q means little. Q is 2.85783 for ²H, −25.58 for ¹⁷O, 772 for ¹¹⁵In, 107 for ⁷¹Ga and 122 for ⁶⁷Zn, in mb (Pyykkö, Mol. Phys. 116, 1328, 2018), the last good to 8%. The cores are frozen, so their polarisation is left out. The atoms described are any H, any hydroxyl's O, the nearest metal to any H on metal and, where electrons are trapped, the nearby metal or pair of metals whose spheres gain most s electrons in r²SCAN. Beside an H, those must also match the metals that hold the electrons in our DFT code. If that leaves no O or no metal, the most changed one is added, which is that within 4 Å whose 1s level the defect moves most, up or down. In, Ga and Zn count as bonded to O within 2.65, 2.35 and 2.5 Å, and to H within 2.45, 2.2 and 2.25, and H to O within 1.3.", "film's_making": "The film is modelled by 7 cubic, periodic and stoichiometric cells of 177 atoms, with no surface and no hydrogen of their own. A learned potential cooled each from a melt, at 30 K/ps from 1,900 to 700 K, at no pressure. Most compositions were cooled more slowly, but those like this one then tend to crystallise. 1 more of this film's cells was dropped for beginning to crystallise. r²SCAN relaxed the cells to zero pressure, though a cube keeps a shear stress of about 1 GPa, and aged them: it put a vacancy (neutral, and +2) or a proton at each O, or a hydride beside each metal atom, relaxed, undid that and relaxed again, and kept any form that was over 0.04 eV lower with no O–O or metal–metal bond. A wider search can still find lower ones. A sputtered or ALD film isn't made so, and its structure may differ.", "known_errors": "Against PySCF's r²SCAN with all electrons in 11 small molecules, the gradients at In, Ga and Zn were on average 10 to 12% too small with the usual potentials, and 2 to 4% with semicore ones, which free the next s and p shells. With either they were about 4% too small at O, and 3% too large at H. In four cells of amorphous InGaZnO₄, semicore potentials raised In's by 10%, Ga's by 9% and Zn's by 4%. No value here is corrected for that. In five defects' cells with the usual potentials, a cutoff of 600 eV or four k-points moved an element's in r²SCAN by under 1% on average. No larger cell was tried, and no second code has repeated a film.", "lab_check": "Against seven measured couplings of Zn, Ga and O in crystalline oxides and hydroxides, r²SCAN's median miss was 20%, which misses our bar of 15%, LAK's 20% and HSE06's 18%. r²SCAN's were 20 to 26% too small at three Ga, 43% at the one Zn, and up to 17% too large at three O. With semicore potentials, which we tried afterwards, its median miss was 18%. We found none at In or H, or in a film.", "series": "Quadrupole couplings: single H atoms in oxygen vacancies in amorphous In–Ga–Zn oxide (In:Ga:Zn = 10:1:1)", "cell": {"name": "cell 4, site 123", "atoms_with_no_defect": "In60 Ga6 Zn6 O105", "side_Å": 13.36, "film's_density_g/cm³": 6.57}, "charge": "−1", "hydrogen_is": "H on metal", "metals_about_the_vacant_site_in_the_perfect_film": "In4", "atoms_within_4_Å_of_the_defect_or_described_below,_by_their_numbers_in_this_cell,_xyz_in_Å": "the vacant site: 0.88 -0.26 -0.41; H 176: 0.00 0.00 0.00; In 30: -0.04 1.75 -0.41; In 28: -1.06 -1.61 -0.50; O 92: 2.00 1.52 0.64; O 124: -0.29 -0.96 -2.36; O 106: -1.08 -1.50 1.61; In 18: 1.86 -1.25 -2.43; In 3: 1.93 -0.18 1.99; In 56: 3.34 0.62 -0.75; O 121: 2.89 -1.68 0.99; O 154: -2.21 1.80 -0.22; O 110: 0.34 0.52 3.00; In 11: -1.65 0.10 2.77; O 75: 0.31 2.19 -2.45; O 100: -3.12 -1.14 -0.60; O 172: 2.36 -3.14 -1.70; O 113: -0.27 -3.52 0.07; Zn 71: -0.64 0.68 -3.43; O 127: -0.05 3.48 0.74", "about_this_form": ["A wider search in r²SCAN has since found a lower form at this site and charge.", "In r²SCAN this form's highest filled level lies over the conduction edge or within 0.3 eV of it, so in a larger cell the band may take its electrons.", "Its H is bonded as at charge +1, and metals nearby trap the two further electrons. Except in Ga-rich films with no In, such forms nearly always lie over their site's form at +1 in HSE06, even with the Fermi level at the conduction edge."], "nuclei": [{"nucleus": "²H of atom 176", "is": "an H on metal", "neighbours_(and_how_many_O_each_metal_has)": "In at 1.80 Å (4 O), In at 1.99 Å (5 O); nearest O at 2.45 and 2.56 Å", "C_Q_MHz": {"r²SCAN": 0.063, "LAK": 0.065, "HSE06": 0.065}, "η": {"r²SCAN": 0.28, "LAK": 0.28, "HSE06": 0.29}}, {"nucleus": "¹⁷O of atom 121", "is": "the most changed O within 4 Å", "neighbours_(and_how_many_O_each_metal_has)": "In at 2.04 Å (5 O), In at 2.22 Å (5 O), In at 2.24 Å (6 O)", "from_the_defect_Å": 2.84, "in_the_perfect_film": "In at 2.04 Å (5 O), In at 2.14 Å (5 O), In at 2.17 Å (6 O)", "moved_from_there_Å": 0.17, "in_the_perfect_film_in_r²SCAN": {"C_Q_MHz": 5.01, "η": 0.34}, "C_Q_MHz": {"r²SCAN": 4.37, "LAK": 4.19, "HSE06": 4.55}, "η": {"r²SCAN": 0.58, "LAK": 0.56, "HSE06": 0.6}}, {"nucleus": "¹¹⁵In of atom 30", "is": "the nearest metal to an H on metal", "neighbours": "O at 2.08, 2.12, 2.18 and 2.31 Å; H at 1.80 Å; nearest metal In at 3.17 Å", "from_the_defect_Å": 1.8, "in_the_perfect_film": "O at 2.10, 2.12, 2.15, 2.20 and 2.23 Å; nearest metal In at 3.26 Å", "moved_from_there_Å": 0.22, "in_the_perfect_film_in_r²SCAN": {"C_Q_MHz": -152, "η": 0.61}, "C_Q_MHz": {"r²SCAN": -216, "LAK": -217, "HSE06": -223}, "η": {"r²SCAN": 0.16, "LAK": 0.17, "HSE06": 0.15}}, {"nucleus": "¹¹⁵In of atom 56", "is": "a metal with a share of the trapped electrons", "neighbours": "O at 2.13, 2.13 and 2.14 Å; nearest metal Zn at 2.92 Å", "from_the_defect_Å": 2.63, "in_the_perfect_film": "O at 2.13, 2.15, 2.17, 2.18, 2.20 and 2.40 Å; nearest metal Ga at 3.03 Å", "moved_from_there_Å": 2.03, "s_electrons_gained_in_r²SCAN": 0.19, "in_the_perfect_film_in_r²SCAN": {"C_Q_MHz": 202, "η": 0.28}, "C_Q_MHz": {"r²SCAN": -157, "LAK": -174, "HSE06": -171}, "η": {"r²SCAN": 0.42, "LAK": 0.34, "HSE06": 0.38}}, {"nucleus": "¹¹⁵In of atom 18", "is": "a metal with a share of the trapped electrons", "neighbours": "O at 2.08, 2.17, 2.19 and 2.20 Å; nearest metal In at 2.92 Å", "from_the_defect_Å": 2.45, "in_the_perfect_film": "O at 2.04, 2.10, 2.13, 2.21 and 2.33 Å; nearest metal Zn at 3.09 Å", "moved_from_there_Å": 0.31, "s_electrons_gained_in_r²SCAN": 0.08, "in_the_perfect_film_in_r²SCAN": {"C_Q_MHz": 174, "η": 0.62}, "C_Q_MHz": {"r²SCAN": 198, "LAK": 205, "HSE06": 209}, "η": {"r²SCAN": 0.43, "LAK": 0.54, "HSE06": 0.45}}], "other_atoms_within_4_Å": {"columns": "the atom (and its neighbours), its distance from the defect in Å, C_Q in MHz in the perfect film in r²SCAN, the same here in r²SCAN, LAK and HSE06, and η here in r²SCAN", "rows": ["In 28 (5 O and 1 H, was 5 O) 1.99 189 -153 -153 -165 0.90", "O 92 (In4) 2.36 1.35 2.39 2.20 2.44 0.57", "O 124 (In2Zn2) 2.37 -1.79 2.43 2.30 2.48 0.82", "O 106 (In3) 2.45 4.52 4.09 3.71 4.37 0.48", "In 3 (5 O) 2.63 -340 -368 -366 -391 0.54", "O 154 (In3) 2.86 4.57 5.01 4.58 5.35 0.39", "O 110 (In3) 3.07 4.84 4.80 4.42 5.07 0.34", "In 11 (5 O) 3.22 390 376 374 394 0.20", "O 75 (In3Zn) 3.24 1.68 2.14 2.00 2.32 0.97", "O 100 (In4) 3.37 1.82 -2.15 -2.06 -2.23 0.81", "O 172 (In3) 3.48 6.56 6.18 5.72 6.50 0.40", "O 113 (In3Ga) 3.49 2.02 2.23 2.12 2.36 0.91", "Zn 71 (4 O) 3.51 -18.8 -15.5 -15.7 -16.0 0.78", "O 127 (In4) 3.56 1.35 -1.73 -1.63 -1.82 0.71"]}, "run_times": ["r²SCAN ground state, with core levels and field gradients, in VASP, 2 runs (177 atoms): 661 to 863 s each on 16 vCPUs (AMD EPYC, Intel Xeon).", "LAK ground state, with core levels and field gradients, in VASP (177 atoms): 916 s on 16 vCPUs (Intel Xeon).", "HSE06 ground state, with core levels and field gradients, in VASP (177 atoms): 3,675 s on 16 vCPUs (AMD EPYC)."]}